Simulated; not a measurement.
{"formula": "CePt2Al2", "space_group": "P4/nmm", "property": "plasma frequency and Fermi velocity", "method": {"name": "r²SCAN", "program": "The DFT code and BoltzTraP2 26.3.1", "known_error": "In our tests on 28 metals, its plasma frequencies missed the measured ones by 13% in the median and were mostly too high, most of all in the magnets Fe and FeSn, at 1.7 and 2.6 times the measured."}, "notes": ["BoltzTraP2 interpolated the bands from 2992 irreducible k-points. The sums over the Fermi surface are at 300 K, without spin–orbit coupling, averaged over magnetic domains. The plasma frequency is Drude's, unscreened. All electrons are taken to have one mean free path λ, which isn't calculated. Correlations that make electrons heavier are left out.", "These are the figures of the magnetic order that is given, and can change much with that order.", "Where Ce's 4f states lie at the Fermi level, their correlation can make the real velocity and plasma frequency far lower.", "The remaining notes are on the crystal's structure and ground state.", "r²SCAN leaves the 4f electron of trivalent Ce at the Fermi level, which can make an insulator a metal. A partly filled 4f shell has several states in r²SCAN, and a calculation can end in one that is up to 0.1 eV per atom above the lowest.", "r²SCAN can give a metal moments that are too large, or that the real one lacks, and can choose the wrong order."], "structure": {"origin_choice": 2, "cell": {"a": 4.296, "c": 10.31}, "sites": [["Ce", "2c", 0.25, 0.25, 0.251], ["Pt", "2a", 0.75, 0.25, 0], ["Pt", "2c", 0.25, 0.25, 0.6332], ["Al", "2b", 0.75, 0.25, 0.5], ["Al", "2c", 0.25, 0.25, 0.8739]], "relaxed_in": "r²SCAN", "starting_structure": "a calculated one from the Open Quantum Materials Database"}, "values": {"plasma_frequency_eV": 3.64, "rms_fermi_velocity_1e5_m_per_s": 3.56, "resistivity_times_mean_free_path_1e-16_ohm_m2": 14.5, "lowest_plasma_frequency_eV": 2.14, "highest_plasma_frequency_eV": 4.2, "resistivity_times_mean_free_path_along_best_axis_1e-16_ohm_m2": 11.2, "resistivity_times_mean_free_path_along_worst_axis_1e-16_ohm_m2": 34.9}, "ground_state": {"method": "r²SCAN", "program": "dft", "energy_above_hull_meV_per_atom": 0, "magnetic_order": "antiferromagnetic"}, "notes_on_the_results": {"notes": ["The plasma frequency is 4.20 eV in the ab plane and 2.14 along c, with a root mean square of 3.64. On their own k-mesh, these sums have 0.76 states per eV and atom at the Fermi level.", "The resistivity times λ is 11.2 × 10⁻¹⁶ Ω m² in the ab plane and 34.9 along c, with a harmonic mean of 14.5."]}, "run_times": {"this_property": ["r²SCAN single point with band energies, 21 runs (20 atoms, 256 k-points, spin-polarised): from 52 s (bands at 275 k-points) to 4.4 min (bands at 320 k-points) on 16 vCPUs, summing to 50 min.", "BoltzTraP2, band interpolation and Boltzmann transport, 5 runs (20 atoms, 34 bands): from 5 s (59 irreducible k-points) to 49 s (2,992 irreducible k-points) on 4 vCPUs (AMD EPYC), summing to 74 s.", "Together these used 13 vCPU-hours."]}}